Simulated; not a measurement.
{"formula": "HfRuRhSn", "space_group": "I-4m2", "property": "Bader charges", "method": {"name": "r²SCAN, with Bader's analysis of the density", "program": "our DFT code", "known_error": "In our tests on over 100 crystals, our DFT code's and VASP's mean charges of an element differed by 0.01 e in the median, and by about 0.3 e at most, in perchlorates, where our DFT code's match a calculation with all the electrons."}, "notes": ["A Bader charge is not an oxidation state: in a salt it's usually smaller, and in an alloy it also counts how the atoms share the space.", "Our own script averages the atoms' charges, and gives any maximum of the density on a bond between two like atoms of a non-metal or metalloid to those atoms.", "Electrons between the atoms, as in an electride, count as an atom's unless the density has a maximum there.", "The values leave out spin–orbit coupling."], "values": {"mean_charges_e": {"Hf": 1.67, "Ru": -1.0, "Rh": -1.02, "Sn": 0.35}, "mean_basin_volumes_Å3": {"Hf": 12.6, "Ru": 18.8, "Rh": 18.4, "Sn": 16.6}}, "structure": {"cell": {"a": 4.358, "c": 6.99}, "sites": [["Hf", "2a", 0, 0, 0], ["Ru", "2c", 0, 0.5, 0.25], ["Rh", "2d", 0, 0.5, 0.75], ["Sn", "2b", 0, 0, 0.5]], "relaxed_in": "r²SCAN", "starting_structure": "a calculated one from the Alexandria database"}, "ground_state": {"method": "r²SCAN", "program": "our DFT code", "energy_above_hull_meV_per_atom": 40, "magnetic_order": "none"}, "notes_on_the_results": {"notes": ["The remaining notes are on the crystal's structure and ground state.", "The crystal's relaxation began in space group F-43m with 4 atoms in the primitive cell, and didn't keep that symmetry."]}, "run_times": {"this_property": ["Our DFT code, r²SCAN single point with Bader charges (4 atoms, 15×15×15 k-mesh): 47 s on 4 vCPUs (Intel Xeon)."]}}